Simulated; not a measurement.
{"defect": "Si in place of Al", "place": "2.4 Å into the amorphous Al₂O₃ from interface 2, amorphous In₃GaZn₂O₈ over amorphous Al₂O₃", "stack": "amorphous Al₂O₃ on amorphous In₃GaZn₂O₈", "series": ["Si on the Al site of amorphous Al₂O₃ in a stack of amorphous Al₂O₃ on amorphous In₃GaZn₂O₈, by its depth at interface 2, amorphous In₃GaZn₂O₈ over amorphous Al₂O₃"], "model": "The clean cell has 270 atoms and is 11.0 × 11.0 Å in the plane. It repeats 15 Å of amorphous In₃GaZn₂O₈ and 12 Å of amorphous Al₂O₃, with no vacuum. The periodic stack has 15 Å of amorphous In₃GaZn₂O₈ and 12 Å of amorphous Al₂O₃, with two abrupt interfaces and no hydrogen. Both glasses were melted and quenched together, with walls to keep their cations from mixing, on the learned potential NEP89, and then annealed on the learned potential PET-MAD, while a restraint kept the layers from polarising along the normal. This one was chosen from 8 that r²SCAN relaxed, by their energies, gaps, built-in fields and odd coordinations. It was quenched as InGaZnO₄, and In then replaced half of the Ga, evenly in depth and on the sites with more neighbours. r²SCAN aged it by keeping whichever of 882 local disturbances lowered it, and relaxed its atoms and its period at a fixed area. The glass rearranged on that replacement, with atoms moving by up to 2.1 Å, so a site may have other neighbours than in the InGaZnO₄ stack. It is one model of many possible local structures.", "method": "Plane-wave PAW DFT in our DFT code, with waves that fade out about a cutoff of 510 eV and end at 561, the one k-point (¼, ¼, ¼) and 0.01 eV of Gaussian smearing. The meta-GGA r²SCAN and the screened hybrid HSE06 each relaxed all the atoms, at a fixed lattice. The learned potential PET-MAD, which knows no charge, relaxed 48 starts near this site and proposed 12 forms. Rough neutral single points, and then the relaxed states' orbitals, suggested which charges could be stable with the Fermi level between about -0.4 and 3.9 eV on HSE06's scale below. No charge past ±4 was tried, nor past ±2 in a cell that differs from the clean one only by an O atom or an added H. r²SCAN relaxed the likeliest forms, and some that were built by rule, with the charge +1 or 0. In each charge that it held, it also relaxed any new form among the lowest two that another learned potential found from those forms and 32 or more distortions. That search had two rounds, whose starts and forms are counted together, repeats included. The second had more and other distortions, and handed up to twice as many forms to r²SCAN. HSE06 relaxed the lowest of them and further starts, with the charge +1 or 0. Each charge's lowest state was then solved again, in every functional, with a free spin and a search for lower electronic states. A charge counts only if it stays at the defect. Its periodic images are removed by this study's own solution of Komsa and Pasquarello's model, with a Gaussian charge and a fitted dipole between layers of calculated permittivity, lined up at the far atoms. As a check, HSE06 relaxed each state again in a cell of twice the area, without that search. A layer's band edges are calculated apart, in the same functional on a k-mesh, and lined up by the potential at its inner atoms. They are the bulk material's, and lack a thin layer's confinement, though a monolayer's are those of the lone sheet. A crystal's have r²SCAN's shift from spin–orbit coupling, which nothing else has, and a glass's lie in the tails of its bands. No energy has vibrations or temperature.", "known_errors": "Against 10 measured levels of dangling bonds at Si and SiC under SiO₂, HSE06 was 0.58 eV off on average (28% of the gap). That failed our check, as it did no better between like cases than predicting no change. On Si its +1/0 levels were on average 0.31 eV too low (28%), and its 0/−1 levels 0.13 eV too high (12%). On SiC those of a C adatom over a second-layer C, which may not be the measured centre, were 2.01 eV too high (62%). Against 46 measured levels of main-group defects in bulk crystals, placed in the middle of such stacks' channels, HSE06 gave a value for 43, and was 0.13 eV off on average (7% of the gap). That missed our marks, but beat predicting no change between like cases. Against 24 measured levels of transition metals placed likewise, HSE06 was 0.18 eV off on average (13% of the gap). That passed our check. Against 9 measured levels in insulators, which are less surely assigned, HSE06 gave a value for 7, and was 0.54 eV off on average (8% of the insulator's calculated gap), mostly too low. That missed our marks, but beat predicting no change between like cases. Against 36 measured valence offsets at insulators, HSE06 was 0.73 eV off on average (36% of their size), mostly too low. That missed our marks, but beat predicting no change between like cases. HSE06's isotropic hyperfine couplings were a median of 22% from 9 measured ones. That missed our marks, but beat predicting no change between like cases. A 4×4 k-mesh moved r²SCAN's formation energies of seven defects by up to 0.03 eV (about 1%) in a stack on Si that is 12 Å wide, and a Si vacancy's by 0.18 eV (about 5%) in one of 11 Å. The search for forms had one round unless the method says two, and it can miss a lower one, above all in a glass. After one round, a harder search put some charge over 0.1 eV lower in r²SCAN in 18 of 70 random defects, by 0.55 eV on average (19% of those formation energies) and up to 1.3. After two, a third round did so in 8 of 50 others, by 0.47 eV on average (23% of those formation energies) and up to 1.0. A state with fewer than two unpaired electrons had our DFT code's light search for lower electronic states, and its standard one lowered none of 180 such states. In 139 defects, VASP's r²SCAN levels on the same structures differed by 0.02 eV on average (0.8% of the first layer's HSE06 gap).", "notes": ["None of the other charges that were tried gave HSE06 a deep level in that range. This cell can't show a shallow level.", "The defect may have further levels in its own layer's wider gap, since a charge whose orbital lies in the bands of amorphous In₃GaZn₂O₈ can't be kept on it here."], "conventions": "Edges, levels and orbitals count from each functional's own valence edge of amorphous In₃GaZn₂O₈, where that layer comes nearest to the defect. A formation energy has the Fermi level there, and exchanges atoms with Si and fcc Al. A solid element has its r²SCAN structure, a dense k-mesh, and no spin unless it's Cr, Mn, Fe, Co or Ni. A hybrid's energy for a metal is a doubtful zero, as the program often warned there of an unstable state, and its search lowered Co and Ni by 0.1 to 0.3 eV an atom. Atoms keep their numbers in the clean stack. The near atoms' places count from the defect's centre, with z across the layers. Each is at its periodic image nearest that, so a bond may cross the cell's edge. An IAO charge is an atom's charge in our DFT code's intrinsic atomic orbitals.", "the_site_in_the_clean_stack_in_HSE06": {"atoms": [{"atom": "Al173", "bonds_angstrom": ["O 1.720", "O 1.732", "O 1.748", "O 1.788"], "bond_angles_degrees": [92.7, 98.9, 105.1, 112.4, 119.6, 127.9], "iao_charge": 1.33}]}, "band_edges_eV": {"HSE06": {"amorphous In₃GaZn₂O₈": {"valence": 0.0, "conduction": 2.26}, "amorphous Al₂O₃": {"valence": -0.39, "conduction": 5.04}}, "HISS": {"amorphous In₃GaZn₂O₈": {"valence": 0.0, "conduction": 3.19}, "amorphous Al₂O₃": {"valence": -0.49, "conduction": 6.02}}, "TASK": {"amorphous In₃GaZn₂O₈": {"valence": 0.0, "conduction": 2.07}, "amorphous Al₂O₃": {"valence": -0.52, "conduction": 5.6}}, "r²SCAN": {"amorphous In₃GaZn₂O₈": {"valence": 0.0, "conduction": 1.18}, "amorphous Al₂O₃": {"valence": -0.39, "conduction": 3.98}}}, "lowest held charges as the Fermi level rises through the gap of amorphous In₃GaZn₂O₈": {"HSE06": ["+1"], "HISS": ["+1"], "TASK": ["+1"], "r²SCAN": ["+1"]}, "charge_states": [{"charge": "+1", "formation_energy_eV": {"HSE06": -1.89, "HISS": -2.33, "r²SCAN": -0.92}, "in_HSE06": {"net_spin_moment_mu_B": 0, "atoms": [{"atom": "Si271", "bonds_angstrom": {"O120": 1.605, "O124": 1.61, "O108": 1.623, "O235": 1.666}, "bond_angles_degrees": [98.2, 99.4, 107.4, 110.5, 117.8, 123.6], "iao_charge": 1.76}, {"atom": "O124", "bonds_angstrom": {"Si271": 1.61, "Al190": 2.009, "Al155": 2.047}, "bond_angles_degrees": [89.5, 114.8, 155.7], "iao_charge": -0.87, "iao_charge_in_the_clean_stack": -0.89}, {"atom": "Al152", "bonds_angstrom": {"O201": 1.732, "O267": 1.785, "O197": 1.788, "O99": 1.835}, "bond_angles_degrees": [103.7, 103.9, 106.2, 108.7, 112.8, 119.8], "iao_charge": 1.35, "iao_charge_in_the_clean_stack": 1.33}], "new_bonds_angstrom": {"O108–Si271": 1.62, "O120–Si271": 1.6, "O124–Si271": 1.61, "O134–Al171": 2.18, "O235–Si271": 1.67}, "broken_bonds_angstrom": {"O124–Al152": 2.43}, "largest_move_of_a_host_atom_angstrom": {"within 5 Å": 0.24, "beyond": 0.24}, "included_correction_for_periodic_images_eV": 0.08, "near_atoms_angstrom": {"Si271": [0.0, 0.0, 0.0], "O120": [-0.21, -0.17, 1.58], "O124": [-1.48, -0.41, -0.47], "O108": [1.24, -0.92, -0.51], "O235": [0.13, 1.48, -0.76], "Al155": [-2.11, -0.32, 1.48], "Al191": [1.52, 2.51, -0.29], "Al185": [2.75, -1.08, 0.52], "Al141": [1.11, -1.47, -2.4], "Al190": [-1.69, -0.71, -2.45], "Al144": [-1.3, 2.19, -1.77], "O111": [-0.61, -2.1, -2.33], "O118": [1.38, 2.49, 1.48], "O136": [2.55, -0.15, 2.0], "O86": [2.92, 1.45, -0.14], "O252": [-2.21, 1.37, 2.0], "Zn55": [1.01, -0.59, 3.15], "O197": [-1.93, -3.06, 0.0], "O99": [-3.76, -0.59, 0.63], "Al152": [-3.31, -2.01, -0.44], "O201": [-3.24, -1.46, -2.09], "O267": [-4.76, -3.05, -0.4]}}, "change of HSE06's formation energy in a cell of twice the area, eV": 0.0, "higher_forms_without_the_electronic_search": {"r²SCAN": [{"eV_higher": 0.15, "net_spin_moment_mu_B": 0, "new_bonds_angstrom": {"O73–Al151": 1.9, "O108–Si271": 1.69, "O111–Si271": 1.77, "O120–Si271": 1.67, "O124–Si271": 1.72, "O235–Si271": 1.74}, "broken_bonds_angstrom": {"O111–Al142": 2.89, "Al151–O233": 2.81, "Al161–O255": 2.72, "Al184–O200": 2.59}}, {"eV_higher": 0.76, "net_spin_moment_mu_B": 0, "new_bonds_angstrom": {"O73–Al191": 1.87, "O86–Al185": 2.01, "O108–Si271": 1.66, "O120–Si271": 1.62, "O123–Al191": 1.83, "O124–Si271": 1.66, "O235–Si271": 1.61}, "broken_bonds_angstrom": {"In28–O94": 3.15, "O86–Al191": 3.4, "O97–Al187": 2.7, "O123–Al142": 2.87, "O124–Al152": 2.58, "Al159–O249": 2.62, "Al165–O222": 2.95, "Al191–O235": 2.63}}]}}], "to_add_to_HSE06's_formation_energies_eV": {"with Al from amorphous Al₂O₃ that is in equilibrium with the element O": -7.49}, "charges_tried_and_not_held": {"HSE06": {"0": "an electron lay in the stack's own empty states, wholly or in part"}, "r²SCAN": {"0": "an electron lay in the stack's own empty states, wholly or in part"}}, "agreement_of_the_functionals": {"formation_energies_of_one_sign": "1 of 1"}, "run_times": ["r²SCAN relaxation in our DFT code (270 atoms): 64 s on 16 vCPUs (AMD EPYC).", "search of the defect's forms with the learned potential PET-MAD, 2 runs (270 atoms): 364 to 418 s each on 16 vCPUs (AMD EPYC).", "r²SCAN single point with a search for lower states in our DFT code (270 atoms): 129 s on 16 vCPUs (AMD EPYC).", "r²SCAN rough single points on the proposed forms in our DFT code, 2 runs (270 atoms): 74 to 148 s each on 16 vCPUs (Intel Xeon 6975P-C).", "r²SCAN relaxation in our DFT code, 7 runs (270 atoms): 13 to 34 s each on one H100.", "relaxations with a learned potential, and not DFT, 2 runs (270 atoms): 9 to 11 s each on one shared H100.", "r²SCAN single point with a search for lower states in our DFT code (270 atoms): 13 s on one H100.", "HSE06 relaxation in our DFT code, 2 runs (270 to 540 atoms): 25 to 32 s each on one H200.", "HSE06 single point with a search for lower states in our DFT code (270 atoms): 598 s on 32 vCPUs (AMD EPYC).", "HSE06 relaxation in our DFT code, 3 runs (270 to 540 atoms): 20 to 56 s each on one H100.", "HSE06 single point with a search for lower states in our DFT code (270 atoms): 38 s on one H100.", "HISS single point with a search for lower states in our DFT code (270 atoms): 54 s on one H100.", "HISS single point with a search for lower states in our DFT code (270 atoms): 909 s on 32 vCPUs (Intel Xeon).", "TASK single point with a search for lower states in our DFT code (270 atoms): 13 s on one H100.", "TASK single point with a search for lower states in our DFT code (270 atoms): 136 s on 16 vCPUs (AMD EPYC)."]}